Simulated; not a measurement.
{"material": "amorphous SiO₂/largely crystalline HfO₂ with an oxide layer of 50% Lu and 50% Nd", "family": "dipole layers between amorphous silica and largely crystalline hafnia", "design": {"dopant": "Lu", "codopant": "Nd", "share": 50}, "added_cations_1e14_per_cm2": {"Lu": 3.63, "Nd": 3.63}, "method": "Learned potentials made this structure. NEP89 quenched the two films, and PET-MAD relaxed them, and then, with every mass set to 25 u, melted the middle of the stack at 5000 K, held it at 3200 K for 4.5 ps, cooled it to 1400 K in 9 ps and then to 100 K, and relaxed it. r²SCAN in our DFT code at 500 eV (PAW, Γ point, dipole correction) then relaxed it for up to 12 steps, towards 0.12 eV/Å. Atoms tagged 0 stayed where the potentials put them, and those tagged 2 moved as one body. The undoped stacks' and crystalline oxides' values were calculated beforehand in our DFT code, with the same PAW files. A threshold shift is the vacuum step of a blank, which is the same stack with a layer of HfO₂, less this stack's. The learned potential is poor for open 4f shells, so it melted La in place of Nd, and only the DFT relaxation tells the two apart. There Nd is trivalent, with its 4f electrons held in the core, so their levels are left out of the gap.", "check_against_measurements": "This method missed its check: for six elements, differences between mean shifts were 0.32 V off, where 0.25 was allowed and predicting no change gives 0.44. That supports a large change's direction, and not its size. The other quantities are unchecked. No measured shift was compared for Lu. No measured shift was compared for Nd.", "limits": "There is no silicon channel, gate metal or fixed charge, and the layer was put at the interface by hand. The potentials have no explicit long-range electrostatics. PET-MAD's energies favour large dipoles more than r²SCAN's do, so it probably exaggerates differences between layers. The slab's free faces can set its gap. The melt's height is fixed by an assumed volume for each oxide, which the added thickness mostly repeats.", "note": "This is one small glass. Its step scatters from glass to glass by 0.6 to 1.2 V, depending on the layer, so only the mean of many is a prediction. A state's shares are as our DFT code divides it among the atoms, and another division would give other shares.", "caution": "Some of these results are doubtful; see the notes after them.", "zero_of_the_shifts": "The blank only adds HfO₂ to HfO₂, which should shift nothing, yet its vacuum step lies 0.26 ± 0.05 V from that of the stack with no layer, for an unknown cause. So the zero of these shifts is unsure by about that much, and those from the blank were mostly more negative than the measured ones.", "threshold_shift_of_all_cells_V": {"mean": -0.295, "standard_error": 0.064, "cells": 128, "mean_from_the_stack_with_no_layer": -0.03}, "r2SCAN": {"vacuum_step_hafnia_less_silica_eV": -0.721, "slab_gap_eV": 4.146, "highest_filled_state_shares": {"O": 0.91, "Si": 0.0, "Hf": 0.02, "Lu": 0.04, "Nd": 0.02}, "lowest_empty_state_shares": {"O": 0.39, "Si": 0.0, "Hf": 0.6, "Lu": 0.0, "Nd": 0.0}, "threshold_shift_V": -0.277, "largest_force_left_eV_per_angstrom": 0.094, "dopants": {"Lu": {"effective_coordination_number": 5.36, "oxygen_bond_angstrom": 2.205, "share_of_its_oxygens_on_Si": 0.4, "share_of_its_oxygens_on_Hf": 0.6}, "Nd": {"effective_coordination_number": 5.24, "oxygen_bond_angstrom": 2.397, "share_of_its_oxygens_on_Si": 0.75, "share_of_its_oxygens_on_Hf": 0.25}}, "Si_O_Si_bridges": 40, "oxygens_on_one_Si": 16, "O_O_bonds": 0}, "structure_from_the_learned_potentials": {"cell_angstrom": [10.5, 10.5, 29.0], "elements": "O O Si Si Si Si O Si O O O Si O O O O O O O O Si Si Si Si O O O O O O O Si O O O O O O Si O Si O O O Si Si Si Si O O Si Si Si O O O Si O O O O O O Si Si Si O O O O O O Hf O O O Hf O Hf O O Hf Hf O Hf O O O O Hf O Hf Hf O O O O O O O O O O O O O O O O Hf O O Hf Hf O Hf O O O O Hf Hf Hf O Hf Hf Hf Hf O O O O O O Hf O O O O Hf Hf O O Hf O O O O O O O O O O Lu O Nd O Nd Nd Lu Nd Lu Lu", "tags": "01000011111001110101001001000010001001101101101111101111101100010011000011211122222122212221112211222121211111121222211212121221121122211211212111111111111111111111", "positions_angstrom": [[1.488, 1.186, 6.816], [3.776, 1.322, 10.075], [5.208, 3.607, 6.16], [2.001, 6.512, 8.381], [0.108, 1.765, 7.511], [2.524, 10.424, 6.59], [9.194, 2.415, 10.976], [6.794, 1.7, 16.491], [3.842, 2.421, 12.696], [3.111, 10.442, 12.205], [5.573, 0.586, 11.949], [10.142, 4.735, 7.811], [2.964, 9.984, 8.109], [4.33, 5.217, 15.431], [9.123, 7.894, 10.228], [10.314, 6.798, 14.038], [0.076, 7.246, 5.017], [8.381, 1.978, 16.176], [6.92, 10.474, 6.029], [9.932, 3.977, 14.169], [5.449, 0.636, 6.363], [6.545, 5.991, 6.302], [3.429, 6.058, 10.818], [3.738, 6.014, 6.025], [5.057, 3.62, 7.777], [6.428, 4.089, 10.167], [7.717, 6.801, 5.546], [5.443, 2.107, 5.684], [2.614, 6.814, 5.193], [1.752, 9.341, 5.659], [2.225, 6.881, 9.934], [5.653, 4.68, 8.84], [9.348, 0.839, 7.002], [1.266, 7.563, 7.385], [4.908, 9.525, 9.948], [9.539, 5.99, 6.99], [3.376, 6.123, 7.61], [5.928, 5.854, 12.366], [9.396, 4.064, 10.692], [9.103, 8.836, 6.132], [6.01, 9.734, 11.143], [0.429, 1.935, 9.08], [10.342, 3.314, 7.03], [7.482, 10.061, 10.633], [6.724, 4.57, 11.746], [9.23, 7.217, 5.946], [4.077, 1.182, 11.707], [5.221, 7.315, 12.651], [4.431, 5.39, 9.738], [9.204, 4.401, 9.112], [10.29, 1.31, 10.411], [4.172, 0.146, 8.988], [1.53, 0.015, 12.577], [8.319, 4.92, 11.578], [0.29, 4.532, 11.31], [3.987, 7.342, 11.613], [10.409, 5.385, 14.897], [7.96, 9.428, 8.226], [0.873, 1.197, 11.614], [9.843, 10.356, 9.953], [6.523, 4.466, 5.734], [3.907, 4.44, 5.598], [3.986, 0.092, 5.843], [8.597, 9.316, 9.735], [1.427, 7.761, 5.768], [8.323, 10.082, 6.8], [6.566, 3.425, 12.876], [9.175, 10.479, 13.91], [5.176, 6.732, 5.835], [1.083, 5.178, 8.421], [6.45, 5.825, 7.953], [5.37, 0.556, 7.982], [7.165, 1.457, 19.852], [1.343, 5.072, 17.844], [7.504, 4.195, 22.161], [6.447, 8.264, 17.136], [5.36, 9.411, 18.462], [9.348, 5.464, 20.284], [7.505, 7.976, 23.54], [0.51, 6.73, 21.958], [4.005, 4.201, 22.17], [5.756, 5.312, 22.444], [4.003, 7.979, 23.546], [3.566, 8.555, 19.288], [5.755, 0.068, 22.452], [0.505, 4.2, 22.17], [9.255, 1.43, 23.932], [9.511, 5.581, 16.258], [2.254, 1.435, 23.94], [4.005, 2.731, 23.564], [5.755, 1.432, 23.93], [0.761, 4.754, 19.641], [7.56, 6.551, 19.882], [8.473, 7.959, 18.856], [2.255, 9.128, 23.977], [2.255, 3.88, 23.983], [1.5, 5.038, 15.151], [0.76, 8.424, 18.788], [9.251, 3.876, 23.982], [0.508, 9.454, 22.16], [3.997, 1.482, 21.977], [7.514, 5.575, 18.072], [2.253, 6.685, 23.923], [3.802, 0.565, 18.141], [7.503, 1.478, 21.975], [10.209, 3.124, 18.88], [6.845, 6.457, 15.428], [5.76, 5.432, 20.304], [4.712, 7.71, 14.123], [5.051, 7.106, 16.009], [5.773, 0.03, 20.236], [3.993, 6.73, 21.959], [9.717, 9.427, 18.36], [0.507, 7.978, 23.545], [5.757, 9.123, 23.972], [2.255, 0.073, 22.458], [7.505, 9.45, 22.154], [5.919, 7.841, 19.688], [0.581, 0.488, 18.142], [4.003, 9.455, 22.16], [2.253, 9.603, 18.135], [0.505, 2.73, 23.564], [3.642, 1.915, 19.714], [9.256, 6.68, 23.912], [0.483, 1.536, 19.84], [9.255, 5.311, 22.444], [2.254, 5.318, 22.449], [4.108, 6.733, 19.812], [5.482, 2.613, 20.036], [5.758, 3.877, 23.983], [5.946, 1.258, 15.158], [1.915, 2.989, 20.096], [5.753, 6.683, 23.91], [0.507, 1.482, 21.977], [7.505, 2.728, 23.56], [2.432, 5.638, 20.341], [9.13, 0.397, 20.051], [9.254, 9.121, 23.97], [6.667, 0.683, 17.81], [8.096, 7.105, 16.764], [9.256, 0.067, 22.453], [2.194, 0.372, 20.227], [7.503, 6.724, 21.956], [2.903, 4.474, 16.7], [6.207, 8.475, 12.114], [0.877, 9.05, 12.582], [3.198, 2.801, 15.427], [2.759, 5.111, 11.902], [1.456, 0.657, 14.053], [6.236, 3.266, 16.562], [7.617, 3.059, 18.852], [4.09, 8.905, 16.796], [9.334, 8.751, 16.487], [4.297, 6.003, 17.861], [5.724, 4.142, 18.511], [1.689, 9.585, 16.183], [1.741, 3.534, 13.185], [3.728, 3.33, 18.179], [3.489, 0.343, 15.349], [0.129, 6.959, 11.652], [8.866, 3.762, 17.359], [8.48, 1.903, 13.7], [5.13, 3.409, 14.562], [0.081, 9.214, 14.754]]}, "structure_after_r2SCAN": {"cell_angstrom": [10.5, 10.5, 29.0], "elements": "O O Si Si Si Si O Si O O O Si O O O O O O O O Si Si Si Si O O O O O O O Si O O O O O O Si O Si O O O Si Si Si Si O O Si Si Si O O O Si O O O O O O Si Si Si O O O O O O Hf O O O Hf O Hf O O Hf Hf O Hf O O O O Hf O Hf Hf O O O O O O O O O O O O O O O O Hf O O Hf Hf O Hf O O O O Hf Hf Hf O Hf Hf Hf Hf O O O O O O Hf O O O O Hf Hf O O Hf O O O O O O O O O O Lu O Nd O Nd Nd Lu Nd Lu Lu", "tags": "01000011111001110101001001000010001001101101101111101111101100010011000011211122222122212221112211222121211111121222211212121221121122211211212111111111111111111111", "positions_angstrom": [[1.488, 1.186, 6.816], [3.729, 1.318, 10.031], [5.208, 3.607, 6.16], [2.001, 6.512, 8.381], [0.108, 1.765, 7.511], [2.524, 10.424, 6.59], [9.22, 2.358, 10.962], [6.515, 1.437, 16.163], [3.781, 2.47, 12.52], [3.172, 10.42, 12.218], [5.608, 0.672, 11.846], [10.142, 4.735, 7.811], [2.964, 9.984, 8.109], [4.005, 5.05, 15.083], [9.118, 7.844, 10.15], [10.088, 6.612, 13.741], [0.076, 7.246, 5.017], [8.1, 1.745, 15.838], [6.92, 10.474, 6.029], [9.774, 3.734, 13.865], [5.449, 0.636, 6.363], [6.545, 5.991, 6.302], [3.422, 6.033, 10.789], [3.738, 6.014, 6.025], [5.057, 3.62, 7.777], [6.47, 4.085, 10.116], [7.717, 6.801, 5.546], [5.443, 2.107, 5.684], [2.614, 6.814, 5.193], [1.752, 9.341, 5.659], [2.194, 6.867, 9.93], [5.653, 4.68, 8.84], [9.348, 0.839, 7.002], [1.266, 7.563, 7.385], [4.938, 9.542, 9.935], [9.539, 5.99, 6.99], [3.376, 6.123, 7.61], [5.997, 5.897, 12.224], [9.418, 4.011, 10.664], [9.103, 8.836, 6.132], [6.046, 9.776, 11.115], [0.43, 1.951, 9.068], [10.342, 3.314, 7.03], [7.53, 10.068, 10.618], [6.752, 4.574, 11.682], [9.23, 7.217, 5.946], [4.074, 1.176, 11.641], [5.238, 7.327, 12.501], [4.379, 5.287, 9.719], [9.196, 4.377, 9.095], [10.317, 1.257, 10.37], [4.172, 0.146, 8.988], [1.552, -0.06, 12.48], [8.356, 4.869, 11.55], [0.328, 4.487, 11.223], [4.106, 7.362, 11.362], [10.164, 5.182, 14.578], [7.96, 9.428, 8.226], [0.976, 1.14, 11.486], [9.881, 10.315, 9.879], [6.523, 4.466, 5.734], [3.907, 4.44, 5.598], [3.986, 0.092, 5.843], [8.619, 9.29, 9.716], [1.427, 7.761, 5.768], [8.323, 10.082, 6.8], [6.519, 3.404, 12.764], [9.134, 10.377, 13.5], [5.176, 6.732, 5.835], [1.083, 5.178, 8.421], [6.45, 5.825, 7.953], [5.37, 0.556, 7.982], [6.855, 1.162, 19.497], [0.935, 4.683, 17.49], [7.177, 3.863, 21.793], [6.164, 8.011, 16.811], [5.057, 9.103, 18.142], [9.012, 5.145, 19.919], [7.178, 7.644, 23.172], [0.182, 6.397, 21.59], [3.677, 3.869, 21.802], [5.428, 4.979, 22.076], [3.676, 7.647, 23.178], [3.259, 8.262, 18.979], [5.428, -0.265, 22.084], [0.177, 3.868, 21.802], [8.927, 1.098, 23.564], [9.205, 5.345, 15.89], [1.926, 1.103, 23.572], [3.677, 2.399, 23.196], [5.428, 1.1, 23.562], [0.435, 4.421, 19.318], [7.251, 6.254, 19.517], [8.172, 7.665, 18.513], [1.928, 8.795, 23.609], [1.927, 3.547, 23.615], [1.258, 4.903, 14.857], [0.432, 8.113, 18.403], [8.924, 3.543, 23.614], [0.18, 9.122, 21.792], [3.67, 1.15, 21.609], [7.196, 5.298, 17.707], [1.926, 6.352, 23.555], [3.471, 0.308, 17.757], [7.176, 1.145, 21.607], [9.854, 2.796, 18.602], [6.538, 6.189, 15.095], [5.439, 5.134, 19.95], [4.532, 7.653, 13.901], [4.748, 6.882, 15.706], [5.447, -0.264, 19.88], [3.665, 6.398, 21.592], [9.395, 9.139, 18.006], [0.179, 7.645, 23.177], [5.429, 8.791, 23.604], [1.927, -0.259, 22.09], [7.177, 9.118, 21.786], [5.602, 7.533, 19.337], [0.268, 0.18, 17.794], [3.676, 9.122, 21.792], [1.943, 9.285, 17.806], [0.177, 2.398, 23.196], [3.327, 1.614, 19.373], [8.928, 6.348, 23.544], [0.164, 1.211, 19.492], [8.927, 4.979, 22.076], [1.927, 4.985, 22.081], [3.782, 6.44, 19.479], [5.172, 2.3, 19.698], [5.43, 3.545, 23.615], [5.63, 1.003, 14.867], [1.597, 2.666, 19.755], [5.426, 6.351, 23.542], [0.179, 1.15, 21.609], [7.177, 2.396, 23.192], [2.109, 5.32, 19.968], [8.814, 0.07, 19.702], [8.926, 8.788, 23.602], [6.388, 0.412, 17.466], [7.794, 6.847, 16.408], [8.929, -0.265, 22.085], [1.889, 0.054, 19.869], [7.176, 6.392, 21.588], [2.615, 4.271, 16.427], [6.226, 8.55, 12.134], [0.938, 8.954, 12.406], [2.955, 2.657, 15.157], [2.736, 5.186, 11.936], [1.375, 0.617, 13.918], [5.982, 3.014, 16.263], [7.31, 2.774, 18.53], [3.78, 8.613, 16.522], [9.018, 8.51, 16.125], [3.945, 5.704, 17.533], [5.412, 3.843, 18.201], [1.441, 9.335, 15.86], [1.664, 3.447, 13.019], [3.414, 3.061, 17.873], [3.27, 0.235, 15.232], [0.148, 6.901, 11.506], [8.572, 3.529, 17.065], [8.314, 1.82, 13.471], [4.938, 3.301, 14.313], [-0.15, 9.032, 14.466]]}, "notes_on_the_results": {"known_limit": "Where our DFT code holds a lanthanide's 4f shell in the core, it uses pslibrary's PAW files with an added f projector. That projector was set by agreement with VASP, so a repeat in VASP isn't wholly independent. "}, "run_times": ["melt and quench of 2 cells with the learned potential PET-MAD, 64 runs (164 atoms): 2,451 to 6,297 s each on 4 vCPUs (AMD EPYC, Intel Xeon).", "r²SCAN relaxation in our DFT code, 128 runs (164 atoms): 128 to 1,250 s each on 16 vCPUs (AMD EPYC, Intel Xeon).", "HSE06 single point in our DFT code, 4 runs (164 atoms): 422 to 1,020 s each on 16 vCPUs (AMD EPYC, Intel Xeon)."]}